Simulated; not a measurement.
{"formula": "CaPt2Cu3", "space_group": "P6/mmm", "property": "Bader charges", "method": {"name": "r²SCAN, with Bader's analysis of the density", "program": "our DFT code", "known_error": "In our tests on over 100 crystals, our DFT code's and VASP's mean charges of an element differed by 0.01 e in the median, and by about 0.3 e at most, in perchlorates, where our DFT code's match a calculation with all the electrons."}, "notes": ["A Bader charge is not an oxidation state: in a salt it's usually smaller, and in an alloy it also counts how the atoms share the space.", "Our own script averages the atoms' charges, and gives any maximum of the density on a bond between two like atoms of a non-metal or metalloid to those atoms.", "Electrons between the atoms, as in an electride, count as an atom's unless the density has a maximum there.", "The values leave out spin–orbit coupling."], "structure": {"cell": {"a": 5.143, "c": 4.202}, "sites": [["Ca", "1a", 0, 0, 0], ["Pt", "2c", "1/3", "2/3", 0], ["Cu", "3g", 0.5, 0, 0.5]], "relaxed_in": "r²SCAN", "starting_structure": "a calculated one from the Open Quantum Materials Database"}, "values": {"mean_charges_e": {"Ca": 1.43, "Pt": -0.83, "Cu": 0.08}, "mean_basin_volumes_Å3": {"Ca": 12.9, "Pt": 20.5, "Cu": 14.1}}, "ground_state": {"method": "r²SCAN", "program": "our DFT code", "energy_above_hull_meV_per_atom": 75, "magnetic_order": "none"}, "run_times": {"this_property": ["Our DFT code, r²SCAN single point with Bader charges (6 atoms, 1,200 k-points): 15 s on 4 vCPUs (AMD EPYC)."]}}